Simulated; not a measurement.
{"formula": "Hf2NbIn", "space_group": "P4/mmm", "property": "surface energy and work function", "of": {"face": "(1 0 0)", "terminations": ["2 Hf, with NbIn at 1.76 Å beneath it as cut", "NbIn, with 2 Hf at 1.76 Å beneath it as cut"]}, "method": {"name": "r²SCAN on a slab", "program": "dft", "known_error": "In our r²SCAN tests, work functions were 0.2 eV too low on average and up to 0.7 (37 faces of 16 crystals), and five elements' mean surface energies within 21% of measurement; compounds' are untested."}, "notes": ["The surface stress is rough: in our test on one face of a metal, it went from 0.8 to 1.9 N/m with the mesh and the thickness.", "The slab's two sides differ, so its energy and stress are their means, and any pair of numbers is in the order of the terminations.", "The slab is bare and stoichiometric. A learned potential (PET-OMat) chose its cut and starting positions, from which r²SCAN relaxed it, with its middle held. A reconstruction may have been missed, and no other thickness was tried.", "The values leave out spin–orbit coupling."], "structure": {"cell": {"a": 3.517, "c": 6.753}, "sites": [["Hf", "2g", 0, 0, 0.231], ["Nb", "1c", 0.5, 0.5, 0], ["In", "1d", 0.5, 0.5, 0.5]], "relaxed_in": "r²SCAN", "starting_structure": "a calculated one from the Open Quantum Materials Database", "slab": {"atoms": 16, "thickness_A": 14.1, "surface_cell": {"a": 3.52, "b": 6.75, "gamma": 90.0}}}, "values": {"mean_surface_energy_J_per_m2": 2.01, "work_function_eV": [3.5, 3.46], "mean_tensile_surface_stress_averaged_over_directions_N_per_m": 1.2, "outer_atoms_move_out_from_slab_middle_A": [{"Hf": -0.13}, {"Nb": -0.26, "In": -0.14}]}, "ground_state": {"method": "r²SCAN", "program": "dft", "energy_above_hull_meV_per_atom": 0, "magnetic_order": "none"}, "notes_on_the_results": {"notes": ["The cut breaks 16.8 Hf–In (3.08 Å), 16.8 Hf–Nb (2.94 Å), 8.4 Hf–Hf (3.52 Å), 4.2 In–In (3.52 Å) and 4.2 Nb–Nb (3.52 Å) bonds per nm², for the two new faces together.", "Another cut of this face gives 2.1 J/m²."]}, "run_times": {"this_property": ["The learned potential PET-OMat, first guess at the structure, which DFT may not use (4 atoms): 10 s on 4 vCPUs (Intel Xeon).", "The learned potential PET-OMat, screening and relaxations of candidate slabs, 3 runs (at most 112 atoms): from 21 s (1 face) to 2.1 min (14 faces) on 16 vCPUs, summing to 3.0 min.", "r²SCAN relaxation in a fixed cell (8 atoms, 121 k-points, cell with vacuum, 4 steps): 17 s on 4 vCPUs (Intel Xeon 6975P-C).", "r²SCAN relaxation in a fixed cell, 4 runs (cell with vacuum): from 48 s (16 atoms, 66 k-points, 4 steps) to 3.9 min (40 atoms, 33 k-points, 6 steps) on 16 vCPUs (Intel Xeon), summing to 7.5 min.", "r²SCAN single point, 6 runs: from 23 s (4 atoms, 2,560 k-points) to 84 s (8 atoms, 1,344 k-points) on 4 vCPUs (Intel Xeon), summing to 5.8 min.", "r²SCAN single point, 4 runs (cell with vacuum): from 50 s (16 atoms, 128 k-points) to 3.7 min (40 atoms, 64 k-points) on 16 vCPUs (Intel Xeon), summing to 6.9 min.", "Together these used 5.1 vCPU-hours.", "These runs were for 5 cuts of its faces together."]}}